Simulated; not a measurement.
{"formula": "WRu6Al5", "space_group": "Cmmm", "property": "Mössbauer parameters", "of": {"nucleus": "99Ru"}, "method": {"name": "r²SCAN", "program": "our DFT code", "known_error": "In our tests its isomer shifts missed 11 measured ones by 0.06 mm/s on average, of a range of 1.9."}, "notes": ["The parameters are for atoms at rest. Velocities are for the γ ray of 89.4 keV. The coupling is eQVzz, for the excited level's tabulated quadrupole moment Q of +231 mb (Stone, IAEA, INDC(NDS)-0833, 2021). A site's number counts its element's sites in the structure's order.", "The isomer shift is against Ru metal, from the density at the nucleus by a straight line that is fitted to the measured shifts of 11 sites. Four of those are complex ions, which we calculated in salts of our own choice. We haven't compared this nucleus's calculated couplings with measured ones.", "Spin–orbit coupling is left out, which can move the gradients at and beside W. In our tests it moved some heavy elements' by next to nothing, and Bi's in Bi₂Se₃ by over half.", "Where the asymmetry is near 1, the signs and Vzz's axis say little."], "caution": "Some of these results are doubtful; see the notes after them.", "structure": {"cell": {"a": 4.251, "b": 12.709, "c": 6.013}, "sites": [["W", "2a", 0, 0, 0], ["Ru", "4l", 0, 0.5, 0.2513], ["Ru", "8n", 0, 0.1666, 0.2513], ["Al", "2d", 0, 0, 0.5], ["Al", "4i", 0, 0.332, 0], ["Al", "4j", 0, 0.3344, 0.5]], "relaxed_in": "r²SCAN", "starting_structure": "a calculated one from the Alexandria database"}, "values": {"sites": {"Ru1": {"isomer_shift_mm_per_s": -0.29, "quadrupole_coupling_mm_per_s": 0.13, "Vzz_1e21_V_per_m2": 1.68, "asymmetry": 1.0}, "Ru2": {"isomer_shift_mm_per_s": -0.36, "quadrupole_coupling_mm_per_s": 0.12, "Vzz_1e21_V_per_m2": 1.58, "asymmetry": 0.74, "Vzz_axis": "along its bonds to Al and W"}}, "mean_isomer_shift_mm_per_s": -0.34}, "ground_state": {"method": "r²SCAN", "program": "our DFT code", "energy_above_hull_meV_per_atom": 0, "magnetic_order": "none"}, "repeats": [{"of": "a Mössbauer calculation", "report": ["Mössbauer parameters of ⁹⁹Ru, by VASP in r²SCAN, for the crystal at rest and without moments. Every atom is held where it was in our DFT code's calculation of the quadrupole splitting.", "Ru1: quadrupole coupling eQVzz +0.07 mm/s, from Vzz = +0.88 along a and η = 0.84 (a coarser mesh of k-points changes it by 0.01 mm/s).", "Ru2: quadrupole coupling eQVzz −0.08 mm/s, from Vzz = −0.98 along a and η = 0.66 (a coarser mesh of k-points changes it by 0.01 mm/s).", "Vzz is in 10²¹ V/m², and the coupling is for Q = +231 mb, which is the excited level's.", "Spin–orbit coupling is left out, which can move the gradients at and beside W.", "By ABINIT in r²SCAN, with every atom held where it was in our DFT code's calculation, the isomer shift of ⁹⁹Ru is −0.29 mm/s at Ru1 and −0.37 mm/s at Ru2, with a mean of −0.34. ABINIT freezes the core electrons, so it has a straight-line calibration of its own, which misses 11 measured sites by 0.06 mm/s on average.", "ABINIT's shift is for our DFT code's structure, and comes from a line of its own, fitted to nearly the same measured crystals. The number of sites follows from the structure, which the repeat holds, so it isn't checked."]}], "notes_on_the_results": {"notes": ["At Ru1, a coarser mesh of k-points changes the quadrupole coupling by 0.01 mm/s.", "At Ru1 the asymmetry is so near 1 that the quadrupole coupling and Vzz have no sign.", "By Löwdin's projections, Ru1's d orbitals hold 7.52 electrons, and dxy + dx²−y² − (dxz + dyz)/2 − dz² is +0.12, with z along the axis of Vzz; Ru2's d orbitals hold 7.57 electrons, and dxy + dx²−y² − (dxz + dyz)/2 − dz² is +0.12, with z along the axis of Vzz. These counts move charge from anions to cations, so they compare only between sites with like neighbours, and to about 0.03 electron. A positive imbalance makes Vzz more positive, but uneven p orbitals, which aren't counted, often outweigh it."]}, "run_times": {"this_property": ["Our DFT code, r²SCAN single point with electric field gradients (12 atoms, 1,152 k-points): 10 s on 16 vCPUs (AMD EPYC).", "Our DFT code, r²SCAN single point with electric field gradients (12 atoms, 540 k-points): 19 s on 4 vCPUs (AMD EPYC).", "Our DFT code, r²SCAN single point (12 atoms, 540 k-points): 31 s on 4 vCPUs (AMD EPYC).", "Together these used 6.0 vCPU-minutes."]}}